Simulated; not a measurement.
{"formula": "Ni2PtCu", "space_group": "Cmmm", "property": "optical response and colour of a metal", "method": {"name": "r²SCAN", "program": "dft", "known_error": "In our tests on 21 metals, its reflectance near 633 nm missed the measured one by 4 percentage points in the median, but by 19 to 28 in copper, TiN and AuAl₂, and in an earlier test by 38 in VN."}, "notes": ["The spectrum is that of independent particles, without local fields or spin–orbit coupling. The free electrons' damping isn't calculated, but taken as 0.1 eV. The transitions between bands are smeared by 0.1 eV, and their lifetimes, which would smooth peaks and dips, are left out.", "A reflectance is a flat surface's at normal incidence, and the colour is that of its mirror reflection in daylight. They and ε are means over polarisations. The film is free-standing and has that mean ε, and the sunlight is AM1.5G. The sphere is far smaller than the wavelength, and a value for a range is a mean over photon energy.", "r²SCAN puts the filled d bands of Cu too high, so any transitions from them begin too low, in a true metal by some tenths of an eV. These are the figures of the magnetic order that is given, and can change much with that order. The plasma energy and colour can be far off if the moments are false.", "The lowest plasmon is taken as the first energy at which ε₁ rises through zero with an ε₂ under 2, or under 5 if that zero is sharp.", "The remaining notes are on the crystal's structure and ground state.", "r²SCAN can give a metal moments that are too large, or that the real one lacks, and can choose the wrong order."], "structure": {"cell": {"a": 5.139, "b": 7.194, "c": 2.627}, "sites": [["Ni", "4e", 0.25, 0.25, 0], ["Pt", "2c", 0.5, 0, 0.5], ["Cu", "2d", 0, 0, 0.5]], "relaxed_in": "r²SCAN", "starting_structure": "a calculated one from the Alexandria database"}, "values": {"unscreened_plasma_energy_of_free_electrons_eV": 5.98, "least_unscreened_plasma_energy_over_polarisations_eV": 5.52, "polarisation_of_plasmon_and_onset": "along c", "lowest_plasmon_eV": null, "interband_onset_eV": null, "reflectance_percent": {"450 nm": 61, "550 nm": 65, "633 nm": 68, "650 nm": 69}, "permittivity_at_633_nm": {"ε1": -12, "ε2": 19}, "interband_ε2": {"0.5 eV": 104, "0.75 eV": 49, "1 eV": 39, "1.25 eV": 30, "1.5 eV": 25, "2 eV": 18, "3 eV": 11, "5 eV": 5.0}, "plasmonic_quality_−ε1/ε2_at_633_nm": 0.66, "colour_CIELAB": {"L*": 84, "a*": 1, "b*": 4, "C*": 4}, "sunlight_absorbed_by_an_opaque_piece_percent": 28, "daylight_through_a_10_nm_film_percent": 24, "width_of_hyperbolic_range_eV": 0.0, "absorption_of_a_small_sphere_in_water_um2_per_um3": {"400 to 700 nm": 17, "700 to 1350 nm": 3.5}, "mean_interband_ε2_from_800_to_2500_nm": 43}, "ground_state": {"method": "r²SCAN", "program": "dft", "energy_above_hull_meV_per_atom": 54, "magnetic_order": "ferromagnetic"}, "notes_on_the_results": {"notes": ["The free electrons' plasma energy is 5.98 eV (5.7 along a, 5.5 along b and 6.7 along c). The plasmon is given for light polarised along c, where the crystal conducts best. That polarisation's ε₁ first rises through zero at 5.65 eV, but with an ε₂ of 4.5 that is too damped to count as a plasmon. With such a loss a zero counts only if its width is under a fifth of its energy, and this one's width is 3.35 eV. That polarisation has no plasmon up to 24 eV.", "For light polarised along c, the ε₂ of the transitions between bands is already over 1 at 0.3 eV, the lowest energy that is looked at, so no onset is given.", "The absorption of a small sphere of it in water has no strong, clear peak between 0.5 and 5 eV, but rises to 93 μm² per μm³ by 5 eV. The sphere's plasmon needs ε₁ near −3.5 and a small ε₂.", "From 5.66 eV to 6.05 eV, ε₁ is negative for one polarisation and positive for another. But to count as hyperbolic it has to be larger in size than ε₂ in both, and no such range is 0.05 eV wide. Within that stretch it comes nearest at 5.94 eV, where ε is −0.37 + 5.5i along a, −0.18 + 4.6i along b and 0.35 + 5.3i along c."]}, "run_times": {"this_property": ["r²SCAN single point with independent-particle optics (4 atoms, 4,732 k-points, 2,366-point k-mesh for the optics, 71 bands, k·p interpolation between the k-points, spin-polarised): 1.8 min on 16 vCPUs (Intel Xeon)."]}}